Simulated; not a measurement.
{"formula": "Mn2Co6C", "space_group": "Fm-3m", "property": "relaxed structure and formation energy", "method": {"name": "r²SCAN", "program": "dft", "known_error": "On magnetic metals in our tests, it missed measured formation enthalpies by 0.08 eV per atom and volumes by 2% on average. Its competing phases and elements may have used any of our builds. Put on one zero, their energies agreed within 0.13 meV per atom in nine of ten, but about one magnetic run in fifty ended in another state."}, "notes": ["A learned potential took the relaxation's first steps, and DFT finished it. No distortion of lower symmetry was looked for, except any that an order of spins or orbitals brings, so the crystal may be unstable against one.", "The hull is built from a list of measured and predicted phases of these elements, in the same method. Most of those were relaxed by a learned potential and then loosely by DFT, which in a few left the potential's cell as it was.", "In our tests the cohesive energies of 22 transition metals missed by 0.4 eV per atom on average, and a compound carries its elements' errors in proportion.", "The states at the Fermi level are averaged over about 0.1 eV.", "Our list of phases has no other structure of this formula, so none was compared.", "r²SCAN puts the magnetic metals Cr, Fe and Co too low in energy beside many of their compounds, so one that has been made can seem unstable, most of all where that element is among its competing phases. In our tests, the formation energies of CoSb, Co₂P, Zr₂Co, HfCo₂, FeGe, FeSi and Cr₃Si lay about 0.1 to 0.2 eV per atom above measured ones, but those of Pt's alloys with Cr or Fe (CrPt₃, FePt, FePt₃ and Fe₃Pt) lay about as far below.", "r²SCAN can give a metal moments that are too large, or that the real one lacks, and can choose the wrong order."], "values": {"formation_energy_eV_per_atom": 0.079, "energy_above_hull_meV_per_atom": 180, "cohesive_energy_eV_per_atom": 4.64, "band_gap_eV": 0.0, "states_at_fermi_level_per_eV_per_atom": 1.16, "unenhanced_sommerfeld_coefficient_mJ_per_K2_per_mol_of_atoms": 2.73, "density_g_per_cm3": 8.24, "volume_Å3_per_atom": 10.64, "magnetic_order": "ferromagnetic", "kind_of_order_is_decided_in_this_method": true, "net_moment_μB_per_formula_unit": 14.12, "dimensions_of_bonding": 3, "is_polar": false, "nearest_neighbours_Å": {"Co–C": 1.87, "Mn–Co": 2.57}, "neighbours": {"Mn": "12 Co at 2.57 Å [cuboctahedron]", "Co": "1 C at 1.87 Å, 8 Co (4 at 2.49 and 4 at 2.65 Å) and 4 Mn at 2.57 Å", "C": "6 Co at 1.87 Å [CCo₆ octahedron]"}, "shortest_distances_of_other_pairs_Å": {"Mn–Mn": 3.63}, "lowest_mixture_of_other_formulas": [{"formula": "MnCo2", "space_group": "Cmmm", "share_of_atoms": 0.667, "formation_energy_eV_per_atom": -0.151, "structure_is_from": "our own calculations"}, {"formula": "Co", "share_of_atoms": 0.222}, {"formula": "C", "share_of_atoms": 0.111}], "energy_above_that_mixture_meV_per_atom": 180, "lower_form_from_the_search_of_magnetic_orders": {"space_group": "I4/mmm", "cell": {"a": 5.032, "c": 7.692}, "sites": [["Mn", "4d", 0, 0.5, 0.25], ["Co", "4e", 0, 0, 0.2444], ["Co", "8h", 0.2646, 0.2646, 0], ["C", "2a", 0, 0, 0]]}}, "structure": {"cell": {"a": 7.263}, "sites": [["Mn", "8c", 0.25, 0.25, 0.25], ["Co", "24e", 0.2576, 0, 0], ["C", "4a", 0, 0, 0]], "relaxed_in": "r²SCAN", "before_relaxation": {"source": "a calculated one from the Alexandria database", "space_group": "Fm-3m", "cell": {"a": 7.233}, "sites": [["Mn", "8c", 0.25, 0.25, 0.25], ["Co", "24e", 0.2584, 0, 0], ["C", "4a", 0, 0, 0]]}}, "notes_on_the_results": {"notes": ["The search of magnetic orders also led to another form, with space group I4/mmm and 10.82 Å³ per atom, which is 12 meV per atom lower, and which the energy above the hull doesn't count. That form is ferromagnetic, with moments of up to 3.57 μB within atomic spheres.", "Neighbours in that form: Mn has 12 Co (4 at 2.52 and 8 at 2.62 Å) [cuboctahedron]. Co1 has 1 C at 1.88 Å, 4 Mn at 2.52 Å and 8 Co (4 at 2.58 and 4 at 2.66 Å). Co2 has 1 C at 1.88 Å, 8 Co (2 at 2.37, 2 at 2.58 and 4 at 2.66 Å) and 4 Mn at 2.62 Å. C has 6 Co at 1.88 Å [CCo₆ octahedron]. The shortest Mn–Mn distance is 3.56 Å.", "The other values and the later notes are of the crystal, and not of that form.", "The formation energy is relative to antiferromagnetic δ-Mn (lower in r²SCAN than its usual form), ferromagnetic fcc Co (lower in r²SCAN than its usual form) and graphite."]}, "run_times": {"relaxation_and_ground_state": ["The learned potential PET-OMat, first guess at the structure, which DFT may not use (9 atoms): 8 s on 4 vCPUs (Intel Xeon).", "r²SCAN single point, 9 runs (spin-polarised): from 12 s (9 atoms, 8×8×8 k-mesh, light settings) to 79 s (18 atoms, 75 k-points) on 4 vCPUs, summing to 4.2 min.", "r²SCAN single point, 8 runs (18 atoms, spin-polarised): from 8 s (256 k-points, light settings) to 30 s (490 k-points) on 16 vCPUs, summing to 2.0 min.", "r²SCAN relaxation (9 atoms, 432 k-points, spin-polarised, 6 steps): 18 s on 4 vCPUs (AMD EPYC).", "r²SCAN relaxation, 4 runs (18 atoms, spin-polarised): from 21 s (242 k-points, 6 steps) to 54 s (192 k-points, 9 steps) on 16 vCPUs (AMD EPYC), summing to 2.3 min.", "r²SCAN single point with band energies (9 atoms, 1,024 k-points, bands at 96 k-points, spin-polarised): 10 s on 16 vCPUs (AMD EPYC).", "Together these used 91 vCPU-minutes."]}}